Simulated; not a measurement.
{"formula": "La2Ir4AuSn3", "space_group": "P-4m2", "property": "plasma frequency and Fermi velocity", "method": {"name": "r²SCAN", "program": "The DFT code and BoltzTraP2 26.3.1", "known_error": "In our tests on 28 metals, its plasma frequencies missed the measured ones by 13% in the median and were mostly too high, most of all in the magnets Fe and FeSn, at 1.7 and 2.6 times the measured."}, "notes": ["BoltzTraP2 interpolated the bands from 252 irreducible k-points. The sums over the Fermi surface are at 300 K, without spin–orbit coupling. The plasma frequency is Drude's, unscreened. All electrons are taken to have one mean free path λ, which isn't calculated. Correlations that make electrons heavier are left out."], "structure": {"cell": {"a": 4.379, "c": 11.249}, "sites": [["La", "2g", 0, 0.5, 0.2558], ["Ir", "1a", 0, 0, 0], ["Ir", "1b", 0.5, 0.5, 0], ["Ir", "2g", 0, 0.5, 0.6425], ["Au", "1c", 0.5, 0.5, 0.5], ["Sn", "1d", 0, 0, 0.5], ["Sn", "2g", 0, 0.5, 0.8724]], "relaxed_in": "r²SCAN", "starting_structure": "a calculated one from the Alexandria database"}, "values": {"plasma_frequency_eV": 3.18, "rms_fermi_velocity_1e5_m_per_s": 3.98, "resistivity_times_mean_free_path_1e-16_ohm_m2": 21.1, "lowest_plasma_frequency_eV": 2.0, "highest_plasma_frequency_eV": 3.64, "resistivity_times_mean_free_path_along_best_axis_1e-16_ohm_m2": 16.7, "resistivity_times_mean_free_path_along_worst_axis_1e-16_ohm_m2": 44.3}, "ground_state": {"method": "r²SCAN", "program": "dft", "energy_above_hull_meV_per_atom": 77, "magnetic_order": "none"}, "notes_on_the_results": {"notes": ["The plasma frequency is 3.64 eV in the ab plane and 2.00 along c, with a root mean square of 3.18. On their own k-mesh, these sums have 0.53 states per eV and atom at the Fermi level.", "The resistivity times λ is 16.7 × 10⁻¹⁶ Ω m² in the ab plane and 44.3 along c, with a harmonic mean of 21.1."]}, "run_times": {"this_property": ["r²SCAN single point with band energies (10 atoms, 196 k-points, bands at 50 k-points): 26 s on 4 vCPUs (AMD EPYC).", "r²SCAN single point with band energies, 4 runs (10 atoms, 196 k-points): from 9 s (bands at 105 k-points) to 57 s (bands at 320 k-points) on 16 vCPUs, summing to 1.8 min.", "BoltzTraP2, band interpolation and Boltzmann transport, 3 runs (10 atoms, 8 bands): from 4 s (50 irreducible k-points) to 5 s (252 irreducible k-points) on 4 vCPUs (AMD EPYC), summing to 13 s.", "Together these used 31 vCPU-minutes."]}}